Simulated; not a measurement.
{"formula": "LiIn2S3Br", "space_group": "R-3m", "property": "Bader charges", "method": {"name": "r²SCAN, with Bader's analysis of the density", "program": "our DFT code", "known_error": "In our tests on over 100 crystals, our DFT code's and VASP's mean charges of an element differed by 0.01 e in the median, and by about 0.3 e at most, in perchlorates, where our DFT code's match a calculation with all the electrons."}, "notes": ["A Bader charge is not an oxidation state: in a salt it's usually smaller, and in an alloy it also counts how the atoms share the space.", "Our own script averages the atoms' charges, and gives any maximum of the density on a bond between two like atoms of a non-metal or metalloid to those atoms.", "The remaining notes are on the crystal's structure and ground state.", "The gap in r²SCAN is typically 20 to 30% too narrow, by our tests."], "values": {"mean_charges_e": {"Li": 0.89, "In": 1.45, "S": -1.05, "Br": -0.65}, "mean_basin_volumes_Å3": {"Li": 3.9, "In": 15.5, "S": 30.7, "Br": 34.6}}, "structure": {"cell": {"a": 7.755, "c": 18.622}, "sites": [["Li", "6c", 0, 0, 0.4032], ["In", "3a", 0, 0, 0], ["In", "9d", 0.5, 0, 0.5], ["S", "18h", 0.1527, 0.8473, 0.0904], ["Br", "6c", 0, 0, 0.2638]], "relaxed_in": "r²SCAN", "starting_structure": "a calculated one, made by putting other elements into a structure from the Materials Project or the Crystallography Open Database and relaxing it with the learned potential PET-OMat"}, "ground_state": {"method": "r²SCAN", "program": "our DFT code", "energy_above_hull_meV_per_atom": 32, "magnetic_order": "none"}, "run_times": {"this_property": ["Our DFT code, r²SCAN single point with Bader charges (14 atoms, 5×5×5 k-mesh): 28 s on 4 vCPUs (Intel Xeon)."]}}